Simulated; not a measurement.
{"formula": "SiO2", "space_group": "P3_221", "property": "point defect", "of": {"defect": "As on Si's site"}, "method": {"name": "DD-RSH-CAM supercell at one k-point, with the atoms relaxed from where r²SCAN left them after a search in PBEsol, and corrected for its size, with r²SCAN's changes of energy in a larger supercell of 162 atoms", "program": "VASP 6.6.1, with our DFT code for the band gap and the permittivities, and pydefect 0.10.1 for the correction", "known_error": "Seventeen donors' levels were 0.19 eV from measured ones on average, but the six deeper than 0.1 eV were 0.4 off and the worst 1.7; those tests had no larger supercell and no relaxation in the hybrid."}, "notes": ["Charges from +1 to −1 were calculated, in a supercell of 72 atoms whose images lie 9.8 Å apart. There, at one mean-value k-point, away from Γ, VASP relaxed ten defect structures with PBEsol, and then, with r²SCAN, the best at each charge that the defect held. A relaxation stops, often at its first step in the second functional, once it is predicted to gain under 4 meV more in the first or 8 meV in the second, and that gain is counted. One that runs out of steps may have up to 50 meV left. The size correction (after Kumagai and Oba) uses a static permittivity of 4.4 to 4.6 by axis.", "Only the nearest neighbours are listed, so longer bonds may be left out.", "The remaining notes are on the crystal's structure and ground state.", "The gap in r²SCAN is typically 20 to 30% too narrow, by our tests."], "caution": "Some of these results are doubtful; see the notes after them.", "values": {"host_band_gap_eV": 10.94, "stable_charges": [1, 0, -1], "transition_levels": [{"charges": "+1/0", "above_valence_band_eV": 6.81, "below_conduction_band_eV": 4.13}, {"charges": "0/-1", "above_valence_band_eV": 6.85, "below_conduction_band_eV": 4.09}], "capture_of_a_carrier": {"charge_before": 0, "captures": "hole", "zero_phonon_line_eV": 6.81, "relaxation_energy_eV": 3.21, "mean_phonon_energy_meV": 70, "huang_rhys_factor": 45.9, "classical_barrier_to_nonradiative_capture_eV": 1.01, "emission_peak_if_radiative_eV": 3.6, "emission_width_at_300_K_eV": 1.19}}, "structure": {"cell": {"a": 4.923, "c": 5.418}, "sites": [["Si", "3a", 0.4693, 0, "2/3"], ["O", "6c", 0.1448, 0.7315, 0.5483]], "relaxed_in": "r²SCAN", "starting_structure": "a measured one from the Crystallography Open Database"}, "ground_state": {"method": "r²SCAN", "program": "our DFT code", "energy_above_hull_meV_per_atom": 0, "magnetic_order": "none"}, "notes_on_the_results": {"notes": ["VASP then relaxed the perfect cell and three of the defect's structures in DD-RSH-CAM, on the same lattice. The perfect cell's atoms moved by up to 0.12 Å, which gained 1.12 eV, and the defect's structures were given the same moves beforehand. The valence-band top is the perfect cell's highest level, moved by r²SCAN's step from its k-point to the true top. The gap of 10.94 eV is DD-RSH-CAM's by our DFT code on r²SCAN's structure, plus the 0.09 eV by which relaxing widened it at the cell's k-point. DD-RSH-CAM's share of exact exchange falls from 100% at short range to 42% at long range, which is the inverse of the crystal's electronic permittivity, and is half way between at 0.3 Å.", "With r²SCAN, VASP also relaxed the states that are stable or nearly so in a larger supercell, of 162 atoms whose images lie 13.8 Å apart, and corrected them likewise. That changed their energies by +0.02 eV at +1, −0.07 eV at 0 and −0.11 eV at −1. DD-RSH-CAM wasn't run in that cell, and its energies at those charges are given the same changes.", "As the Fermi level rises through the gap, the defect's charge goes from +1 to 0, then −1. (+1/0) lies 6.81 eV above the valence-band top and 4.13 eV below the conduction-band bottom. (0/−1) lies 6.85 eV above the valence-band top and 4.09 eV below the conduction-band bottom.", "Counting from the valence-band top, the study from r²SCAN's energies, in HSE06's gap of 7.8 eV, has (+1/0) at 4.21 eV; (0/−1) at 4.51 eV. That puts (+1/0) 3.57 eV and (0/−1) 3.27 eV below HSE06's conduction-band bottom.", "At a charge of +1, it has 4 O at 1.64 Å, where Si had 4 O at 1.59 Å. At a charge of 0, with one unpaired electron and 91% of the atoms' spin on one As and two O, it has 4 O at 1.70 to 1.81 Å, where Si had 4 O at 1.59 Å. At a charge of −1, it has 4 O at 1.76 to 2.00 Å, where Si had 4 O at 1.59 Å, and lies 0.4 Å off the site, and one O atom has moved 1.0 Å off its site.", "The defect's own relaxation in DD-RSH-CAM gained 0.06 eV at +1, 0.11 eV at 0 and 0.17 eV at −1.", "At a charge of 0 the defect can capture a hole from the valence-band top, which frees 6.81 eV. The atoms then move, by 5.1 amu^½ Å in mass-weighted distance, and give 3.21 eV to phonons, so the emission peaks at 3.60 eV. Of that relaxation, 0.43 eV is the correction for the cell's size, mostly for the ions' polarisation beyond it. The motion and its forces are only those within the cell. By the forces that set off that motion, the phonons' mean energy is 70 meV, and so the Huang–Rhys factor is 46. That makes the band 1.12 eV wide at half its height in the cold, and 1.19 eV at 300 K. The two states' parabolas cross 1.0 eV up, which is the classical barrier to capture without light. Any error in DD-RSH-CAM's gap passes into these energies. Stiff modes rule the phonons' mean energy, so the Huang–Rhys factor is a lower bound. This hybrid's light wasn't checked against measurement.", "The charge 0 is stable by only 0.02 eV, which is within this method's error, so it may not be stable at all. In our tests on nine oxides of Zn, Cd or main-group metals, DD-RSH-CAM's gap was always wider than the measured one, by 0.7 eV on average. So this gap may be too wide, and levels may lie nearer one edge or both than is given."]}, "run_times": {"this_property": ["Our DFT code, r²SCAN DFPT permittivity and Born charges with their ground state (9 atoms, 5×5×5 k-mesh, 5×5×5 k-mesh for the density and further k-points of its own for the field's response): 7 s on 4 vCPUs (AMD EPYC 9R45).", "Our DFT code, RPA@r²SCAN dielectric matrix at one q-point with its ground state (9 atoms, 9 k-points, 1,021 empty bands, 150 eV screening cutoff): 10 s on 16 vCPUs (AMD EPYC).", "Our DFT code, DD-RSH-CAM single point (9 atoms, 4×4×4 k-mesh): 12 s on 16 vCPUs (AMD EPYC).", "Our DFT code, DD-RSH-CAM's screened stand-in single point with band energies (9 atoms, 4×4×4 k-mesh, bands at 3 k-points): 17 s on 16 vCPUs (AMD EPYC).", "Our DFT code, r²SCAN single point (9 atoms, 5×5×5 k-mesh): 3 s on 4 vCPUs (AMD EPYC).", "Our DFT code, HSE06 single point with band energies (9 atoms, 4×4×4 k-mesh, bands at 3 k-points): 11 s on 16 vCPUs (AMD EPYC).", "Our DFT code, r²SCAN single point with band energies (9 atoms, 180 k-points, bands at 4 k-points): 4 s on 4 vCPUs (AMD EPYC).", "Our DFT code, r²SCAN DFPT Γ-point phonons, permittivity and Born charges with their ground state (9 atoms, 5×5×5 k-mesh, 5×5×5 k-mesh for the density and further k-points of its own for the field's response): 11 s on 16 vCPUs (AMD EPYC).", "pydefect, finite-size charge corrections, 15 runs: 1 to 3 s each on 4 vCPUs, summing to 33 s.", "Its runs, timed or not, include those on the perfect crystal, and the semilocal search for the defect's structures."]}}